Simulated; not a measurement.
{"step": "Mo(NH3)Br4* → Mo(NH2)Br4* + H*", "face": "β-Mo₂N(001)", "about": "Part of a network of reactions for the thermal atomic layer deposition of Mo2N on itself. The slab was cut from the crystal at rev-vdW-DF2's lattice (a = 4.244, c = 7.987 Å), and is 10.3 Å thick, with its lowest 67% of atoms held and Mo and N outermost. In rev-vdW-DF2 it had the lowest surface energy of 12 endings with the film's own formula, of 8 low-index faces that aren't polar, each in its smallest cell. In rev-vdW-DF2's tests of this slab with Cl, CO and an adatom, a finer k-mesh than the energies' moved an energy of adsorption by up to 0.03 eV (1.3%), a wider cell (where the site was the same) by 0.01 eV (0.4%), and more held layers by 0.01 eV (0.6%), where the percentages are of those energies' mean size. In rev-vdW-DF2 3.5% of the bulk crystal's phonon modes are imaginary, down to 125i cm⁻¹, so it may distort, though this slab didn't. By that functional's static energies this ending would take up more N wherever the film is stable, so a lone fragment here binds to a face that would probably be partly covered. Vibrations are taken on a rigid slab, so by the reduced mass the stretch of a bond to one of its N, other than H's, can be a quarter or more too low. The film is taken to be this form of the crystal, though it may grow in another, or be amorphous.", "method": "Plane-wave PAW DFT in our DFT code. rev-vdW-DF2 made the structures and vibrations, from starts that learned potentials proposed, and r²SCAN+rVV10, optB88-vdW and RPBE are single points on those structures. optB88-vdW is close kin to rev-vdW-DF2, so their agreement shows little, and RPBE has no dispersion, so it binds large fragments too weakly. A star marks what is adsorbed. Each fragment is alone in its cell on a clean face, where a film that grows is crowded and rough. Energies are electronic, with no zero-point energy unless they say so. The slab is Mo72N36, with its lowest 72 atoms held, in a cell of 1.08 nm² by 27.5 Å, with a dipole correction. Its k-mesh is 2×2 shifted for structures and 3×3 shifted for energies, which are extrapolated from a Gaussian smearing of 0.2 eV. Each energy had a search for lower electronic states. rev-vdW-DF2's also tested for a magnet, and the other methods have spin only where it found one. Wavenumbers are with the slab held still, so by the reduced mass the stretch of a bond to one of its atoms is too low, by up to about half where that atom is much the lighter. Reactants and products are each at their lowest found, and apart, from runs that aren't among those timed here. Atoms count as bonded within 1.22 times the sum of their covalent radii plus 0.1 Å, and hollows of different stacking aren't told apart.", "search": "The learned potential PET-MAD began 18 scans and 40 guesses with the bonds half made, and refined the lowest, which it also tried at 24 other places. Another learned potential climbed from 32 copies of the lowest tops. DFT tried 2 of the lowest paths, and a lower one may exist. Moves between sites and conformers are taken to be faster than the step. One calculator jumped between all these structures, which is the likely cause of any warning on its trajectory's energy.", "known_errors": ["Against 15 barriers of small molecules on Ru, Rh, Ir and NiAl, derived from measurements (three are those of functionals that match molecular beams, one of them RPBE), the mean absolute error was 0.41 eV (46% of the mean size) in rev-vdW-DF2, 0.50 (55%) in r²SCAN+rVV10, 0.35 (39%) in optB88-vdW and 0.16 (18%) in RPBE. On average rev-vdW-DF2 put the 7 from the gas 0.56 eV (77%) too low, the 5 splittings on the surface 0.29 eV (31%) too low and the 3 recombinations 0.28 eV (22%) too high. In rev-vdW-DF2, 29 differences between them of over 0.2 eV (0.87 on average) were 58% off, and 86% had the right sign. So rev-vdW-DF2 missed our pass mark (0.2 eV and 25%, with differences under 50% off and 85% right in sign). RPBE met it. Trends between faces are barely tested. No measured case had a halogen, a precursor or a large ligand, or was on Mo or a silicide.", "In all 26 whole reactions that were checked against tabulated enthalpies (of metal halides, carbonyls and RuO₄), all four methods put the way from the gaseous precursor to the film too far uphill, by a mean 1.6 to 1.9 eV a molecule (47% to 57% of the mean size). Their spread doesn't show this error, and how it's shared among the steps is unknown.", "A random 162 steps were searched again on PET-MAD alone, about three times as hard and from another seed. In rev-vdW-DF2 its top was over 0.1 eV lower (about 14% of a typical barrier) in 24, and that much higher in 11. Only 10 of the lower ones were converged saddles that lead to the products, and those were at most 0.5 eV lower.", "As a test of the program alone, VASP made r²SCAN+rVV10 single points on the same structures for 1099 steps of smaller fragments without spin. Its barriers differed from our DFT code's by a mean 0.004 eV (0.6% of their mean size), and by at most 0.03."], "outcome": "The top is a saddle that was converged on DFT's forces, with a negative curvature along its mode. DFT relaxations from its two sides gave the structures before and after it. Those could stop at 0.05 eV/Å, so either may be a shelf and no true minimum.", "top_above_the_reactants_eV": {"rev-vdW-DF2": 1.22, "r²SCAN+rVV10": 1.34, "optB88-vdW": 1.27, "RPBE": 1.26, "range": "0.12 eV, 9% of their mean size (0.12 eV without RPBE)"}, "reaction_energy_eV": {"rev-vdW-DF2": -0.26, "r²SCAN+rVV10": -0.21, "optB88-vdW": -0.21, "RPBE": -0.17, "range": "0.09 eV, 42% of their mean size (0.05 eV without RPBE)", "signs": "agree"}, "rates": {"about": "By transition-state theory, at kT/h over the highest in free energy of the top and the two sides, with no tunnelling, diffusion or count of equivalent paths. Where two fragments meet, a constant is per site, and is to be multiplied by both coverages. The adsorbate's atoms vibrate harmonically on a rigid slab, with imaginary modes and those under 50 cm⁻¹ raised to that, which understates the entropy of what is loosely bound.", "°C": [200, 300, 400], "forward": {"rev-vdW-DF2_zero_point_change_to_the_top_eV": -0.18, "rev-vdW-DF2_prefactor_over_the_top_at_300_°C_per_s": "1.2e+12", "log10_rate_constant_per_s": {"rev-vdW-DF2": [1.0, 2.9, 4.3], "r²SCAN+rVV10": [-0.3, 1.8, 3.4], "optB88-vdW": [0.5, 2.5, 4.0], "RPBE": [0.5, 2.5, 4.0], "range": [1.3, 1.1, 0.9], "range_without_RPBE": [1.3, 1.1, 0.9]}}, "backward": {"rev-vdW-DF2_zero_point_change_to_the_top_eV": 0.01, "rev-vdW-DF2_prefactor_over_the_top_at_300_°C_per_s": "1.1e+13", "log10_rate_constant_per_s": {"rev-vdW-DF2": [-2.9, -0.1, 1.9], "r²SCAN+rVV10": [-3.6, -0.7, 1.4], "optB88-vdW": [-2.8, 0.0, 1.9], "RPBE": [-2.4, 0.3, 2.2], "range": [1.2, 1.0, 0.8], "range_without_RPBE": [0.8, 0.7, 0.5]}}}, "in_rev-vdW-DF2": {"apart": {"Mo(NH3)Br4*": "Mo to 4 Mo; Br to 1 Mo (×4)", "Mo(NH2)Br4*": "Mo to 4 Mo; Br to 1 Mo (×3); N to 1 Mo", "H*": "H to 4 Mo"}, "along_the_path": {"before": {"eV_against_the_top_on_the_structures_mesh": -0.27, "parting_N6–H9_Å": 1.04, "bonded": "Mo to 4 Mo; Br to 1 Mo (×3)"}, "top": {"eV_against_the_top_on_the_structures_mesh": 0.0, "parting_N6–H9_Å": 1.34, "bonded": "Mo to 4 Mo; Br to 1 Mo (×3); N to 1 Mo; H to 1 Mo"}, "after": {"eV_against_the_top_on_the_structures_mesh": -1.4, "parting_N6–H9_Å": 2.89, "bonded": "Mo to 4 Mo; Br to 1 Mo (×3); N to 1 Mo; H to 4 Mo"}}, "at_the_top": {"bonds_to_the_slab_Å": {"Mo1–Mo(s)": [2.89, 2.93, 2.95, 3.06], "Br2–Mo(s)": [2.57], "Br3–Mo(s)": [2.59], "Br4–Mo(s)": [2.57], "N6–Mo(s)": [2.25], "H9–Mo(s)": [1.9]}, "own_bonds_Å": {"Mo1–Br2": 2.62, "Mo1–Br3": 2.6, "Mo1–Br4": 2.61, "Mo1–Br5": 2.6, "Mo1–N6": 2.19, "N6–H7": 1.03, "N6–H8": 1.03, "N6–H9": 1.34}, "bader_charge_e": -1.1, "bader_charges_e": {"Mo1": 1.03, "Br2": -0.46, "Br3": -0.46, "Br4": -0.46, "Br5": -0.52, "N6": -1.08, "H7": 0.4, "H8": 0.4, "H9": 0.05}, "work_function_eV": {"clean": 4.15, "with_it": 5.13}, "d_band_centre_of_the_bonded_atoms_when_clean_eV": -0.3, "moment_of_the_cell_μB": 0.78, "largest_move_of_a_slab_atom_Å": 0.15, "wavenumbers_cm-1": "1147i 40 44 58 71 86 101 108 113 130 149 152 165 176 190 217 228 358 403 505 650 935 1112 1430 1511 3297 3374", "structure_Å": "Mo1 0.00 0.00 1.89; Br2 -1.81 1.85 2.30; Br3 1.84 1.79 2.30; Br4 1.81 -1.84 2.31; Br5 -0.20 -0.19 4.47; N6 -1.60 -1.49 2.04; H7 -1.24 -2.29 2.58; H8 -2.32 -1.03 2.61; H9 -2.45 -2.11 1.22; Mo(s) 1.56 1.52 -0.26; Mo(s) -1.41 -1.40 -0.20; Mo(s) -1.37 1.52 -0.22; Mo(s) 1.50 -1.42 -0.21"}}, "doubts": ["Some of these results are doubtful; see the notes after them."], "notes_on_the_results": {"doubts": ["Mo(NH3)Br4* has a moment in r²SCAN+rVV10 that differs from rev-vdW-DF2's by over 2 μB, so that energy may include the slab's own magnetism.", "Mo(NH2)Br4* has a moment in r²SCAN+rVV10 that differs from rev-vdW-DF2's by over 2 μB, so that energy may include the slab's own magnetism.", "The top has a moment in r²SCAN+rVV10 that differs from rev-vdW-DF2's by over 2 μB, so that energy may include the slab's own magnetism."]}, "run_times": ["a search for a fragment's poses with the learned potential PET-MAD (117 atoms): 973 s on 16 vCPUs (AMD EPYC).", "a search for a step's saddles with the learned potential PET-MAD (117 atoms): 2,323 s on 16 vCPUs (AMD EPYC).", "rev-vdW-DF2 search for a saddle and its ends in our DFT code, with the learned potential PET-MAD choosing the steps (117 atoms): 2,474 s on 16 vCPUs (Intel Xeon).", "rev-vdW-DF2 relaxation of a slab in our DFT code (108 atoms): 56 s on 16 vCPUs (AMD EPYC).", "rev-vdW-DF2 single point on a slab in our DFT code, with a search for lower electronic states, 2 runs (108 atoms): 31 to 1,487 s each on 16 vCPUs (AMD EPYC, Intel Xeon).", "r²SCAN+rVV10 single point on a slab in our DFT code, with a search for lower electronic states (108 atoms): 227 s on 16 vCPUs (AMD EPYC).", "optB88-vdW single point on a slab in our DFT code, with a search for lower electronic states (108 atoms): 95 s on 16 vCPUs (Intel Xeon).", "RPBE single point on a slab in our DFT code, with a search for lower electronic states (108 atoms): 122 s on 16 vCPUs (Intel Xeon).", "searches for saddles and their ends with a learned potential, and not DFT (117 atoms): 22 s on one shared H100.", "rev-vdW-DF2 single point on a slab in our DFT code, with a search for lower electronic states (117 atoms): 254 s on 32 vCPUs (AMD EPYC).", "r²SCAN+rVV10 single point on a slab in our DFT code, with a search for lower electronic states (117 atoms): 621 s on 32 vCPUs (AMD EPYC).", "optB88-vdW single point on a slab in our DFT code, with a search for lower electronic states (117 atoms): 402 s on 32 vCPUs (Intel Xeon).", "RPBE single point on a slab in our DFT code, with a search for lower electronic states (117 atoms): 764 s on 32 vCPUs (Intel Xeon).", "rev-vdW-DF2 force constants of an adsorbate by finite differences in our DFT code, 2 runs (117 atoms): 942 to 1,717 s each on 16 vCPUs (AMD EPYC, Intel Xeon)."]}